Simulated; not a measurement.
{"formula": "ZnSeO4", "space_group": "Pmn2_1", "property": "relaxed structure and formation energy", "method": {"name": "r²SCAN", "program": "dft", "known_error": "On oxides and halides in our tests, it missed measured formation enthalpies by 0.07 eV per atom and volumes by 1% on average. Its competing phases and elements may have used any of our builds. Put on one zero, their energies agreed within 0.13 meV per atom in nine of ten, but about one magnetic run in fifty ended in another state."}, "notes": ["A learned potential took the relaxation's first steps, and DFT finished it. No distortion of lower symmetry was looked for, except any that an order of spins or orbitals brings, so the crystal may be unstable against one.", "The hull is built from a list of measured and predicted phases of these elements, in the same method. Most of those were relaxed by a learned potential and then loosely by DFT, which in a few left the potential's cell as it was.", "A label such as O1 counts that element's sites, in the structure's order.", "The formation energy is relative to hcp Zn, trigonal Se and O₂ molecules.", "The relaxed crystal is itself among the listed phases, one from the Materials Project.", "The gap in r²SCAN is typically 20 to 30% too narrow, by our tests."], "structure": {"cell": {"a": 5.964, "b": 4.912, "c": 4.795}, "sites": [["Zn", "2a", 0, 0.0685, 0], ["Se", "2a", 0, 0.6556, 0.4393], ["O", "2a", 0, 0.3417, 0.3346], ["O", "2a", 0, 0.6885, 0.7775], ["O", "4b", 0.2145, 0.8268, 0.2977]], "relaxed_in": "r²SCAN", "before_relaxation": {"source": "a calculated one from the Open Quantum Materials Database", "space_group": "Pmn2_1", "cell": {"a": 5.994, "b": 4.879, "c": 4.804}, "sites": [["Zn", "2a", 0, 0.0732, 0], ["Se", "2a", 0, 0.653, 0.4442], ["O", "2a", 0, 0.3298, 0.3463], ["O", "2a", 0, 0.686, 0.7868], ["O", "4b", 0.2156, 0.8247, 0.2957]]}}, "values": {"formation_energy_eV_per_atom": -0.996, "energy_above_hull_meV_per_atom": 39, "cohesive_energy_eV_per_atom": 3.56, "band_gap_eV": 3.22, "gap_is_direct": false, "least_direct_gap_eV": 3.23, "density_g_per_cm3": 4.93, "volume_Å3_per_atom": 11.7, "magnetic_order": "none", "dimensions_of_bonding": 3, "is_polar": true, "nearest_neighbours_Å": {"Se–O": 1.62, "Zn–O": 2.03}, "neighbours": {"Zn": "6 O at 2.03 to 2.25 Å [ZnO₆ octahedron, uneven bonds, angles 69 to 114°]", "Se": "4 O (1 at 1.62, 1 at 1.63 and 2 at 1.67 Å) [SeO₄ tetrahedron, angles 100 to 114°]", "O1": "1 Se at 1.62 Å and 1 Zn at 2.09 Å (Se–O–Zn 148°)", "O2": "1 Se at 1.63 Å and 1 Zn at 2.15 Å (Se–O–Zn 125°)", "O3": "1 Se at 1.67 Å and 2 Zn at 2.03 and 2.25 Å"}, "shortest_distances_of_other_pairs_Å": {"Zn–Zn": 3.89}, "lowest_mixture_of_other_formulas": [{"formula": "ZnSeO3", "space_group": "Pbca", "share_of_atoms": 0.833, "formation_energy_eV_per_atom": -1.193, "structure_is_from": "the Materials Project"}, {"formula": "O2", "space_group": "C2/m", "share_of_atoms": 0.167, "formation_energy_eV_per_atom": -0.028, "structure_is_from": "the Materials Project"}], "energy_above_that_mixture_meV_per_atom": 3}, "measured": ["Measured on ZnSeO4 (phase not stated): formation enthalpy -664.73 kJ/mol (298.15 K, solution calorimetry).", "Measured on ZnSeO4 (phase not stated): formation enthalpy -674 kJ/mol, or -1.16 eV/atom.", "Measured on ZnSeO4 (phase not stated): formation enthalpy -1.16 eV/atom."], "notes_on_the_results": {"notes": ["Through its 6 O, Zn shares an edge with 1 Se, and corners with 4 Zn (Zn–O–Zn 130°) and 4 Se. Through its 4 O, Se shares an edge with 1 Zn, and corners with 4 Zn.", "The crystal lies 39 meV per atom above another structure of this formula, one from the Materials Project in space group Pnma. That structure has a formation energy of −1.035 eV per atom and 12.5 Å³ per atom, and is listed with 24 atoms in its primitive cell. On its own mesh of k-points, that structure's gap is 3.1 eV in r²SCAN.", "No moments survive from a start with parallel spins.", "The band gap is indirect, from the zone-boundary point k = (0, 0.5, 0) to Γ. The least direct gap lies at Γ. Here k is in the reciprocal axes of the conventional cell."]}, "run_times": {"relaxation_and_ground_state": ["The learned potential PET-MAD, first guess at the structure, which DFT may not use (12 atoms): 13 s on 4 vCPUs (AMD EPYC).", "r²SCAN single point, 2 runs (12 atoms): 14 s (256 k-points) and 17 s (72 k-points, spin-polarised) on 4 vCPUs.", "r²SCAN relaxation (12 atoms, 72 k-points, 6 steps): 21 s on 4 vCPUs (Intel Xeon).", "r²SCAN single point with band energies, 2 runs (12 atoms, 72 k-points): 8 s (bands at 20 k-points) and 18 s (bands at 95 k-points) on 4 vCPUs (Intel Xeon).", "Together these used 6.1 vCPU-minutes."]}}